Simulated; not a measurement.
{"material": "amorphous Hf₀.₉Al₀.₁O₁.₉₅ on Ge", "family": "amorphous insulators on silicon, germanium and other cubic channels", "design": {"channel": "Ge", "host": "Hf", "guest": "Al", "share": 0.1, "nitrogen": 0}, "what": "one periodic stack of amorphous Hf₀.₉Al₀.₁O₁.₉₅ and Ge(001), with two interfaces", "formula": "Al4Hf38Ge88O98", "method": "A stack is periodic, with two abrupt interfaces on Ge(001), and has no native oxide, interlayer, hydrogen or fixed charge. The insulator has just enough extra anions to take the electrons of the faces' cut bonds. The insulator was melted and quenched between the faces by the learned potential PET-MAD, with every mass set to 25 u, under restraints that keep the channel whole, its back bonds free of anions, the anions apart and the film unpolarised. Then r²SCAN relaxed it for up to about eight steps at one k-point, with the channel's inner planes held, and lined up the two sides by the potentials at their atoms. The insulator's edges are medians over 6 cells of the glass alone, which PET-MAD quenched and r²SCAN relaxed. They are from PBE0 with 1/ε∞ of exact exchange, in one snapshot of PET-MAD's zero-point and 300 K vibrations. The channel's edges are HSE06's at r²SCAN's lattice, with the valence edge raised as spin–orbit coupling raises r²SCAN's. The code is our DFT code, but for the channel's lattice and spin–orbit shift and the glass's ε∞, which are VASP's.", "check_against_measurements": {"summary": "This method failed its check, against internal photoemission from one group on 12 channels and photoemission from seven groups on silicon. Between channels, a change in the insulator's conduction edge over the channel's valence edge was 0.68 eV off (root mean square), where 0.5 was allowed and predicting no change gives 0.70. A change of insulator was 0.69 eV off for electrons, against 0.64, and 0.87 for holes, against 0.92. Without silica, both were about twice as far off as predicting no change. Against internal photoemission, the conduction edges of insulators other than silica lay 0.5 eV too low on silicon, on average, and 0.5 eV too high on germanium. Barriers for holes were 0.7 eV too high on average, and Al₂O₃'s and HfO₂'s on silicon 0.9 to 2.3 eV too high. Nine of the alloy channels weren't compared, SiGe among them. The channel's gap, which the barrier for electrons subtracts, is unchecked, as are the density, the permittivity and the bonds.", "properties": {}}, "caveats": ["The potential feels no long-range field, and it sets where the ions near the interface end up, and so the interface's dipole. Melting eight pairs again in r²SCAN moved their mean barriers by up to 0.7 eV, and the standard errors leave that out.", "A stack has a gap if r²SCAN gives it over 0.3 eV at its one k-point. The others are averaged in, and the mean is unsound if they are the majority.", "By our own rule, a cell is partly crystallised if its cations' strongest Bragg peak is over half a perfect crystal's. Glassy ones have 0.15 to 0.4 of it, and some lie between.", "The hybrid's gaps of these glasses can miss those of real films by about 2 eV either way. Silica's is 9.9 eV against a measured 8.9 (Afanas'ev and Stesmans, 2000)."], "against_photoemission": "This very pair wasn't compared. In the check's HfO₂ on Ge, the insulator's conduction edge over the channel's valence edge is 0.52 eV above one group's measured value, and the barrier for holes is within 0.1 eV of what follows from that group's gap of the insulator. This design may miss by another amount.", "this_stack": {"electron_barrier_ev": 2.89, "hole_barrier_ev": 2.561, "r2scan_gap_at_one_k_point_ev": 0.805}, "mean_of_all_stacks": {"electron_barrier_ev": 2.738, "hole_barrier_ev": 2.711, "percent_with_a_gap": 80.0}, "partly_crystallised": false, "strongest_bragg_peak_of_the_cations": 0.221, "mean_atom_of_the_channel_faces": {"bonds_to_insulator_anions": 2.0, "bonds_to_insulator_cations": 0.0, "bonds_along_the_face": 0.0, "share_with_under_four_bonds": 0.0}, "largest_force_left_ev_angstrom": 0.151, "quench_ps": 13.8, "structure_from_learned_potential": {"lattice_angstrom": [[11.361, 0.0, 0.0], [0.0, 11.361, 0.0], [0.0, 0.0, 31.333]], "sites_fractional": [["Ge", 0.9703, 0.017, 0.4623], ["Ge", 0.2754, 0.2468, 0.4542], ["Ge", 0.0311, 0.5293, 0.4586], ["Ge", 0.2386, 0.7465, 0.4589], ["Ge", 0.5182, 0.0142, 0.4372], ["Ge", 0.7136, 0.2261, 0.4496], ["Ge", 0.4529, 0.4809, 0.4616], ["Ge", 0.7716, 0.7945, 0.4551], ["Ge", 0.1262, 0.3715, 0.4138], ["Ge", 0.3774, 0.134, 0.4], ["Ge", 0.1216, 0.8951, 0.4165], ["Ge", 0.3684, 0.6268, 0.4107], ["Ge", 0.611, 0.3862, 0.4135], ["Ge", 0.8678, 0.1318, 0.4069], ["Ge", 0.6359, 0.8713, 0.4006], ["Ge", 0.8757, 0.6315, 0.4154], ["Ge", 0.0018, 0.2533, 0.3648], ["Ge", 0.2471, 0.9989, 0.3635], ["Ge", 0.0023, 0.7568, 0.3675], ["Ge", 0.247, 0.4979, 0.3647], ["Ge", 0.507, 0.2611, 0.361], ["Ge", 0.7552, 0.0037, 0.3595], ["Ge", 0.498, 0.7449, 0.363], ["Ge", 0.7502, 0.5036, 0.3677], ["Ge", 0.125, 0.125, 0.3173], ["Ge", 0.375, 0.375, 0.3173], ["Ge", 0.125, 0.625, 0.3173], ["Ge", 0.375, 0.875, 0.3173], ["Ge", 0.625, 0.125, 0.3173], ["Ge", 0.875, 0.375, 0.3173], ["Ge", 0.625, 0.625, 0.3173], ["Ge", 0.875, 0.875, 0.3173], ["Ge", 0.0, 0.0, 0.2719], ["Ge", 0.25, 0.25, 0.2719], ["Ge", 0.0, 0.5, 0.2719], ["Ge", 0.25, 0.75, 0.2719], ["Ge", 0.5, 0.0, 0.2719], ["Ge", 0.75, 0.25, 0.2719], ["Ge", 0.5, 0.5, 0.2719], ["Ge", 0.75, 0.75, 0.2719], ["Ge", 0.125, 0.375, 0.2266], ["Ge", 0.375, 0.125, 0.2266], ["Ge", 0.125, 0.875, 0.2266], ["Ge", 0.375, 0.625, 0.2266], ["Ge", 0.625, 0.375, 0.2266], ["Ge", 0.875, 0.125, 0.2266], ["Ge", 0.625, 0.875, 0.2266], ["Ge", 0.875, 0.625, 0.2266], ["Ge", 0.0, 0.25, 0.1813], ["Ge", 0.25, 0.0, 0.1813], ["Ge", 0.0, 0.75, 0.1813], ["Ge", 0.25, 0.5, 0.1813], ["Ge", 0.5, 0.25, 0.1813], ["Ge", 0.75, 0.0, 0.1813], ["Ge", 0.5, 0.75, 0.1813], ["Ge", 0.75, 0.5, 0.1813], ["Ge", 0.125, 0.125, 0.136], ["Ge", 0.375, 0.375, 0.136], ["Ge", 0.125, 0.625, 0.136], ["Ge", 0.375, 0.875, 0.136], ["Ge", 0.625, 0.125, 0.136], ["Ge", 0.875, 0.375, 0.136], ["Ge", 0.625, 0.625, 0.136], ["Ge", 0.875, 0.875, 0.136], ["Ge", 0.9984, 0.9972, 0.0886], ["Ge", 0.2633, 0.2427, 0.0893], ["Ge", 0.0065, 0.4916, 0.0923], ["Ge", 0.2517, 0.7484, 0.0874], ["Ge", 0.5052, 0.9984, 0.0874], ["Ge", 0.7569, 0.2456, 0.0894], ["Ge", 0.4932, 0.5026, 0.0904], ["Ge", 0.7525, 0.7528, 0.0892], ["Ge", 0.1395, 0.373, 0.0477], ["Ge", 0.3902, 0.1262, 0.0388], ["Ge", 0.1207, 0.8706, 0.0422], ["Ge", 0.3768, 0.6233, 0.0392], ["Ge", 0.6236, 0.3752, 0.051], ["Ge", 0.8842, 0.1254, 0.0397], ["Ge", 0.633, 0.8793, 0.0396], ["Ge", 0.8756, 0.6114, 0.0503], ["Ge", 0.0417, 0.2363, 0.9997], ["Ge", 0.2418, 0.0079, 0.9999], ["Ge", 0.0139, 0.7059, 0.0034], ["Ge", 0.2358, 0.5009, 0.9934], ["Ge", 0.533, 0.2602, 0.9943], ["Ge", 0.7355, 0.035, 0.991], ["Ge", 0.5339, 0.7233, 0.9971], ["Ge", 0.7357, 0.5043, 0.0055], ["O", 0.1417, 0.8265, 0.7293], ["Hf", 0.3142, 0.3406, 0.5893], ["O", 0.706, 0.2776, 0.5926], ["Hf", 0.9745, 0.8116, 0.8195], ["O", 0.9957, 0.4819, 0.5099], ["Hf", 0.5519, 0.7771, 0.8902], ["O", 0.4749, 0.3025, 0.5724], ["Hf", 0.3025, 0.9828, 0.5219], ["O", 0.175, 0.5088, 0.7575], ["O", 0.7132, 0.062, 0.8071], ["O", 0.8432, 0.9782, 0.6821], ["Hf", 0.8731, 0.0899, 0.7703], ["Hf", 0.5752, 0.94, 0.7971], ["O", 0.904, 0.0934, 0.5993], ["Hf", 0.3077, 0.6049, 0.6509], ["Hf", 0.9272, 0.3294, 0.8457], ["Al", 0.383, 0.7985, 0.82], ["O", 0.2789, 0.5245, 0.8452], ["O", 0.0977, 0.2629, 0.8645], ["Hf", 0.7779, 0.4048, 0.6274], ["O", 0.082, 0.6701, 0.8038], ["O", 0.2418, 0.1343, 0.7951], ["Hf", 0.991, 0.5768, 0.7553], ["O", 0.9435, 0.2899, 0.5611], ["Hf", 0.9336, 0.1326, 0.664], ["Hf", 0.5345, 0.4363, 0.7084], ["O", 0.3498, 0.2784, 0.8877], ["Hf", 0.7995, 0.1816, 0.5526], ["Hf", 0.6602, 0.9767, 0.6929], ["O", 0.6373, 0.8231, 0.66], ["O", 0.5943, 0.6112, 0.7097], ["O", 0.3457, 0.1759, 0.6221], ["Hf", 0.0711, 0.4698, 0.5652], ["O", 0.6898, 0.8147, 0.5019], ["O", 0.622, 0.1027, 0.4659], ["O", 0.0653, 0.0303, 0.6881], ["O", 0.1189, 0.9106, 0.8409], ["O", 0.3646, 0.4898, 0.7012], ["O", 0.6758, 0.3578, 0.7344], ["O", 0.5411, 0.0487, 0.7421], ["Hf", 0.1278, 0.091, 0.8367], ["O", 0.9429, 0.9262, 0.7666], ["Hf", 0.6279, 0.208, 0.7662], ["O", 0.3932, 0.9218, 0.7846], ["O", 0.2775, 0.7258, 0.6001], ["O", 0.7881, 0.4137, 0.9646], ["O", 0.2686, 0.4362, 0.9421], ["O", 0.7941, 0.2649, 0.7923], ["Hf", 0.5783, 0.9161, 0.5328], ["Al", 0.4785, 0.2341, 0.858], ["O", 0.4866, 0.1554, 0.8096], ["O", 0.1683, 0.2982, 0.5574], ["O", 0.9481, 0.6962, 0.705], ["O", 0.3689, 0.7343, 0.6863], ["Al", 0.2204, 0.596, 0.8004], ["O", 0.43, 0.0226, 0.561], ["O", 0.9878, 0.463, 0.8803], ["O", 0.4837, 0.7763, 0.949], ["Hf", 0.9758, 0.6303, 0.6431], ["O", 0.0374, 0.8979, 0.9302], ["O", 0.2447, 0.2348, 0.7119], ["O", 0.1421, 0.6319, 0.4748], ["O", 0.0136, 0.4345, 0.709], ["O", 0.8965, 0.8801, 0.4694], ["O", 0.818, 0.5333, 0.7351], ["O", 0.5095, 0.7854, 0.5625], ["O", 0.3635, 0.3582, 0.4791], ["Hf", 0.1387, 0.8299, 0.5961], ["O", 0.6333, 0.5597, 0.7982], ["O", 0.4563, 0.942, 0.4836], ["O", 0.7783, 0.9943, 0.9377], ["O", 0.953, 0.4249, 0.7912], ["O", 0.3597, 0.8287, 0.873], ["Hf", 0.1982, 0.8738, 0.9041], ["O", 0.2454, 0.4099, 0.642], ["O", 0.4679, 0.5989, 0.6137], ["O", 0.6579, 0.0591, 0.5596], ["Hf", 0.2265, 0.0921, 0.662], ["O", 0.0445, 0.3038, 0.9499], ["Hf", 0.3077, 0.8366, 0.7306], ["O", 0.0057, 0.8147, 0.6381], ["O", 0.5868, 0.0823, 0.6506], ["O", 0.149, 0.9757, 0.5549], ["Hf", 0.7349, 0.0606, 0.8735], ["O", 0.5376, 0.3494, 0.9475], ["Hf", 0.7068, 0.3208, 0.9183], ["Hf", 0.0563, 0.1572, 0.567], ["Hf", 0.7106, 0.6627, 0.7594], ["Hf", 0.616, 0.6572, 0.6483], ["O", 0.5047, 0.3861, 0.8472], ["Hf", 0.3673, 0.1373, 0.7526], ["Hf", 0.189, 0.242, 0.9166], ["O", 0.1394, 0.5992, 0.6667], ["O", 0.5194, 0.5875, 0.8828], ["Hf", 0.9901, 0.8723, 0.7023], ["O", 0.9603, 0.0906, 0.5124], ["O", 0.1741, 0.6976, 0.9027], ["O", 0.255, 0.1295, 0.4925], ["O", 0.7347, 0.4284, 0.8705], ["O", 0.1665, 0.141, 0.98], ["O", 0.8629, 0.931, 0.8582], ["O", 0.0906, 0.1827, 0.6311], ["Hf", 0.3931, 0.654, 0.5563], ["O", 0.6554, 0.1665, 0.976], ["O", 0.3211, 0.0101, 0.7101], ["Hf", 0.3818, 0.4658, 0.8877], ["O", 0.6669, 0.8499, 0.7516], ["O", 0.287, 0.794, 0.5123], ["O", 0.831, 0.2168, 0.8897], ["O", 0.9666, 0.1444, 0.8201], ["O", 0.9523, 0.4658, 0.6142], ["O", 0.4679, 0.5652, 0.508], ["O", 0.2635, 0.5093, 0.5665], ["Hf", 0.5225, 0.1488, 0.5969], ["Hf", 0.0323, 0.6058, 0.9105], ["O", 0.7646, 0.2672, 0.499], ["O", 0.9554, 0.1966, 0.7295], ["O", 0.9429, 0.7193, 0.874], ["O", 0.9265, 0.6985, 0.9558], ["O", 0.7131, 0.7651, 0.9083], ["O", 0.2027, 0.076, 0.895], ["O", 0.0554, 0.6497, 0.5836], ["O", 0.1067, 0.5887, 0.9788], ["O", 0.5969, 0.9496, 0.8659], ["O", 0.6144, 0.4392, 0.653], ["O", 0.2218, 0.937, 0.634], ["O", 0.285, 0.9221, 0.9575], ["O", 0.6062, 0.1886, 0.8854], ["O", 0.638, 0.6112, 0.9841], ["Al", 0.6129, 0.5003, 0.8476], ["Hf", 0.8734, 0.8418, 0.9155], ["O", 0.7784, 0.5991, 0.6339], ["Hf", 0.8585, 0.3546, 0.7371], ["O", 0.738, 0.1236, 0.7268], ["O", 0.865, 0.7, 0.7875], ["O", 0.5377, 0.7739, 0.8213], ["Hf", 0.1917, 0.4042, 0.7045], ["O", 0.4727, 0.2806, 0.7383], ["O", 0.842, 0.2974, 0.6696], ["O", 0.3136, 0.71, 0.7828]]}, "structure_after_r2scan": {"lattice_angstrom": [[11.361, 0.0, 0.0], [0.0, 11.361, 0.0], [0.0, 0.0, 31.333]], "sites_fractional": [["Ge", 0.9615, 0.0126, 0.4619], ["Ge", 0.2707, 0.2508, 0.4506], ["Ge", 0.0256, 0.5248, 0.4573], ["Ge", 0.2233, 0.7499, 0.4581], ["Ge", 0.5093, 0.0126, 0.4355], ["Ge", 0.7055, 0.2224, 0.4519], ["Ge", 0.452, 0.4819, 0.4594], ["Ge", 0.7638, 0.7924, 0.4527], ["Ge", 0.1217, 0.373, 0.412], ["Ge", 0.373, 0.1346, 0.3983], ["Ge", 0.1138, 0.8975, 0.4157], ["Ge", 0.3626, 0.6309, 0.4116], ["Ge", 0.6099, 0.3843, 0.4142], ["Ge", 0.8613, 0.1335, 0.408], ["Ge", 0.63, 0.8724, 0.3994], ["Ge", 0.872, 0.6296, 0.415], ["Ge", 0.9985, 0.251, 0.364], ["Ge", 0.2443, 0.9972, 0.3624], ["Ge", 0.9989, 0.7555, 0.3669], ["Ge", 0.2465, 0.4987, 0.3641], ["Ge", 0.5071, 0.2606, 0.3606], ["Ge", 0.7537, 0.0036, 0.3594], ["Ge", 0.495, 0.7426, 0.3623], ["Ge", 0.7486, 0.501, 0.3668], ["Ge", 0.125, 0.125, 0.3173], ["Ge", 0.375, 0.375, 0.3173], ["Ge", 0.125, 0.625, 0.3173], ["Ge", 0.375, 0.875, 0.3173], ["Ge", 0.625, 0.125, 0.3173], ["Ge", 0.875, 0.375, 0.3173], ["Ge", 0.625, 0.625, 0.3173], ["Ge", 0.875, 0.875, 0.3173], ["Ge", 0.0, 0.0, 0.2719], ["Ge", 0.25, 0.25, 0.2719], ["Ge", 0.0, 0.5, 0.2719], ["Ge", 0.25, 0.75, 0.2719], ["Ge", 0.5, 0.0, 0.2719], ["Ge", 0.75, 0.25, 0.2719], ["Ge", 0.5, 0.5, 0.2719], ["Ge", 0.75, 0.75, 0.2719], ["Ge", 0.125, 0.375, 0.2266], ["Ge", 0.375, 0.125, 0.2266], ["Ge", 0.125, 0.875, 0.2266], ["Ge", 0.375, 0.625, 0.2266], ["Ge", 0.625, 0.375, 0.2266], ["Ge", 0.875, 0.125, 0.2266], ["Ge", 0.625, 0.875, 0.2266], ["Ge", 0.875, 0.625, 0.2266], ["Ge", 0.0, 0.25, 0.1813], ["Ge", 0.25, 0.0, 0.1813], ["Ge", 0.0, 0.75, 0.1813], ["Ge", 0.25, 0.5, 0.1813], ["Ge", 0.5, 0.25, 0.1813], ["Ge", 0.75, 0.0, 0.1813], ["Ge", 0.5, 0.75, 0.1813], ["Ge", 0.75, 0.5, 0.1813], ["Ge", 0.125, 0.125, 0.136], ["Ge", 0.375, 0.375, 0.136], ["Ge", 0.125, 0.625, 0.136], ["Ge", 0.375, 0.875, 0.136], ["Ge", 0.625, 0.125, 0.136], ["Ge", 0.875, 0.375, 0.136], ["Ge", 0.625, 0.625, 0.136], ["Ge", 0.875, 0.875, 0.136], ["Ge", 0.998, 0.996, 0.0888], ["Ge", 0.2621, 0.2429, 0.09], ["Ge", 0.0053, 0.4927, 0.0926], ["Ge", 0.2511, 0.7481, 0.0884], ["Ge", 0.5057, 0.998, 0.0879], ["Ge", 0.757, 0.2447, 0.09], ["Ge", 0.4933, 0.5014, 0.091], ["Ge", 0.7527, 0.7523, 0.0898], ["Ge", 0.1358, 0.3707, 0.0482], ["Ge", 0.3873, 0.1243, 0.0395], ["Ge", 0.1193, 0.8681, 0.0427], ["Ge", 0.3752, 0.6223, 0.0403], ["Ge", 0.6235, 0.3733, 0.0516], ["Ge", 0.8835, 0.1243, 0.0393], ["Ge", 0.6331, 0.8771, 0.0401], ["Ge", 0.8728, 0.6101, 0.05], ["Ge", 0.0409, 0.2352, 0.9999], ["Ge", 0.2397, 0.0053, 0.0013], ["Ge", 0.0119, 0.7038, 0.0036], ["Ge", 0.2331, 0.4993, 0.9957], ["Ge", 0.533, 0.2553, 0.9958], ["Ge", 0.7351, 0.0309, 0.9916], ["Ge", 0.5328, 0.721, 0.9993], ["Ge", 0.733, 0.5014, 0.0056], ["O", 0.1371, 0.8122, 0.7338], ["Hf", 0.308, 0.3186, 0.5902], ["O", 0.6911, 0.2373, 0.5967], ["Hf", 0.9752, 0.8009, 0.8197], ["O", 0.997, 0.4696, 0.5083], ["Hf", 0.5487, 0.7735, 0.893], ["O", 0.4692, 0.2869, 0.5734], ["Hf", 0.2881, 0.9906, 0.5193], ["O", 0.1804, 0.5003, 0.7585], ["O", 0.71, 0.0521, 0.8071], ["O", 0.8431, 0.9545, 0.6813], ["Hf", 0.8717, 0.0781, 0.7715], ["Hf", 0.575, 0.9256, 0.7977], ["O", 0.8992, 0.0705, 0.6], ["Hf", 0.327, 0.6073, 0.6578], ["Hf", 0.9297, 0.3206, 0.8463], ["Al", 0.3787, 0.7932, 0.8246], ["O", 0.2785, 0.5155, 0.848], ["O", 0.0972, 0.2554, 0.8654], ["Hf", 0.8072, 0.3735, 0.618], ["O", 0.0808, 0.6558, 0.8066], ["O", 0.2405, 0.1313, 0.796], ["Hf", 0.9945, 0.5633, 0.7568], ["O", 0.9065, 0.2776, 0.5708], ["Hf", 0.9307, 0.1109, 0.6652], ["Hf", 0.5454, 0.4116, 0.6997], ["O", 0.3484, 0.274, 0.8887], ["Hf", 0.7841, 0.1504, 0.5541], ["Hf", 0.6599, 0.9522, 0.6935], ["O", 0.6582, 0.7921, 0.6618], ["O", 0.6078, 0.5843, 0.7073], ["O", 0.3425, 0.1601, 0.6232], ["Hf", 0.089, 0.476, 0.5616], ["O", 0.6764, 0.8092, 0.4981], ["O", 0.6129, 0.0974, 0.4653], ["O", 0.0651, 0.0099, 0.6877], ["O", 0.1175, 0.9041, 0.8417], ["O", 0.3778, 0.4829, 0.7022], ["O", 0.6816, 0.3417, 0.7301], ["O", 0.5387, 0.032, 0.7435], ["Hf", 0.1274, 0.0851, 0.8373], ["O", 0.9407, 0.9156, 0.7671], ["Hf", 0.6284, 0.1943, 0.763], ["O", 0.3906, 0.9163, 0.7893], ["O", 0.2864, 0.7069, 0.601], ["O", 0.7832, 0.4085, 0.965], ["O", 0.2709, 0.4332, 0.9455], ["O", 0.7931, 0.2524, 0.7896], ["Hf", 0.5591, 0.9047, 0.529], ["Al", 0.4771, 0.233, 0.8577], ["O", 0.485, 0.1649, 0.8074], ["O", 0.1515, 0.2897, 0.5596], ["O", 0.9528, 0.6768, 0.7039], ["O", 0.3748, 0.7387, 0.6927], ["Al", 0.2206, 0.5853, 0.803], ["O", 0.4203, 0.0183, 0.5576], ["O", 0.9877, 0.4564, 0.88], ["O", 0.4806, 0.7754, 0.9518], ["Hf", 0.994, 0.6114, 0.6436], ["O", 0.033, 0.8923, 0.9323], ["O", 0.2457, 0.2281, 0.7113], ["O", 0.1367, 0.6274, 0.4739], ["O", 0.0184, 0.4263, 0.7081], ["O", 0.8904, 0.874, 0.4681], ["O", 0.8227, 0.518, 0.7371], ["O", 0.4953, 0.7739, 0.5585], ["O", 0.3632, 0.358, 0.4749], ["Hf", 0.1519, 0.8214, 0.5959], ["O", 0.6388, 0.5579, 0.8011], ["O", 0.4392, 0.9378, 0.4797], ["O", 0.7754, 0.9894, 0.9384], ["O", 0.9579, 0.4084, 0.7908], ["O", 0.3569, 0.8249, 0.8772], ["Hf", 0.1938, 0.8702, 0.9058], ["O", 0.2632, 0.4005, 0.642], ["O", 0.4827, 0.5877, 0.6174], ["O", 0.647, 0.0325, 0.5598], ["Hf", 0.2242, 0.0778, 0.6635], ["O", 0.0437, 0.3014, 0.9499], ["Hf", 0.3023, 0.832, 0.737], ["O", 0.0254, 0.797, 0.6397], ["O", 0.578, 0.0501, 0.6511], ["O", 0.1456, 0.9852, 0.5587], ["Hf", 0.732, 0.0544, 0.8733], ["O", 0.5343, 0.342, 0.9487], ["Hf", 0.7034, 0.3148, 0.9182], ["Hf", 0.0434, 0.1482, 0.5696], ["Hf", 0.7136, 0.6472, 0.7584], ["Hf", 0.6455, 0.6266, 0.6471], ["O", 0.5054, 0.3851, 0.8504], ["Hf", 0.3655, 0.1329, 0.7527], ["Hf", 0.1888, 0.2348, 0.9175], ["O", 0.1579, 0.5832, 0.6698], ["O", 0.518, 0.5845, 0.886], ["Hf", 0.9891, 0.8538, 0.7032], ["O", 0.9518, 0.0845, 0.5129], ["O", 0.1683, 0.6933, 0.9035], ["O", 0.2437, 0.1373, 0.4894], ["O", 0.7331, 0.4254, 0.8722], ["O", 0.1644, 0.1383, 0.9808], ["O", 0.8599, 0.9227, 0.8584], ["O", 0.0859, 0.1662, 0.6324], ["Hf", 0.4054, 0.6249, 0.5611], ["O", 0.6526, 0.1603, 0.9771], ["O", 0.3125, 0.0014, 0.7139], ["Hf", 0.3822, 0.4611, 0.891], ["O", 0.6632, 0.8323, 0.7523], ["O", 0.2557, 0.8111, 0.5099], ["O", 0.828, 0.2114, 0.8899], ["O", 0.9651, 0.1351, 0.8211], ["O", 0.9879, 0.4488, 0.6131], ["O", 0.4759, 0.5555, 0.5075], ["O", 0.2721, 0.4912, 0.5618], ["Hf", 0.5215, 0.1326, 0.5982], ["Hf", 0.0287, 0.5998, 0.9109], ["O", 0.753, 0.2512, 0.503], ["O", 0.955, 0.179, 0.7291], ["O", 0.9375, 0.7117, 0.8745], ["O", 0.9232, 0.6932, 0.9566], ["O", 0.7098, 0.7597, 0.9111], ["O", 0.2013, 0.0695, 0.8959], ["O", 0.0672, 0.6452, 0.5823], ["O", 0.106, 0.5877, 0.98], ["O", 0.5951, 0.9433, 0.8668], ["O", 0.6363, 0.4233, 0.6464], ["O", 0.2343, 0.9235, 0.6348], ["O", 0.2812, 0.9186, 0.959], ["O", 0.6031, 0.1824, 0.8851], ["O", 0.6321, 0.6061, 0.985], ["Al", 0.6119, 0.4998, 0.8502], ["Hf", 0.8697, 0.8358, 0.9157], ["O", 0.8078, 0.5702, 0.6307], ["Hf", 0.8636, 0.3418, 0.7352], ["O", 0.7388, 0.1013, 0.7251], ["O", 0.8686, 0.6923, 0.7855], ["O", 0.5318, 0.7654, 0.8249], ["Hf", 0.1979, 0.4009, 0.7036], ["O", 0.4798, 0.2603, 0.7298], ["O", 0.8526, 0.2823, 0.6669], ["O", 0.3094, 0.7045, 0.7876]]}, "definitions": "The barrier for holes is the channel's valence edge less the insulator's, and that for electrons is the insulator's conduction edge less the channel's. By our own rule, the glass's valence edge passes over one filled level for every 20 anions, which in oxides usually puts it 0.2 to 0.7 eV under the highest, and with nitrogen can put it further. Its conduction edge passes over up to as many empty levels that are spread over fewer than ten atoms.", "run_times": ["r²SCAN and HSE06 on the channel's crystal in our DFT code (8 atoms): 44 s on 16 vCPUs (Intel Xeon).", "melt, quench and vibrations of the glass with PET-MAD, 6 runs (103 atoms): 2,058 to 2,235 s each on 4 vCPUs (AMD EPYC).", "r²SCAN relaxation of the glass in our DFT code, 6 runs (103 atoms): 117 to 565 s each on 16 vCPUs (AMD EPYC, Intel Xeon).", "levels of the glass in our DFT code, once with HSE06 and twice with dielectric-dependent PBE0, 6 runs (103 atoms): 446 to 1,844 s each on 16 vCPUs (AMD EPYC, Intel Xeon).", "melt and quench of the insulator on the channel with PET-MAD, 10 runs (228 atoms): 587 to 1,546 s each on 16 vCPUs (AMD EPYC, Intel Xeon).", "r²SCAN relaxation of the stack in our DFT code, 10 runs (228 atoms): 401 to 792 s each on 16 vCPUs (AMD EPYC, Intel Xeon)."]}